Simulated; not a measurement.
{"formula": "Zr2Co", "space_group": "I4/mcm", "property": "surface energy and work function", "of": {"face": "(1 0 1)", "termination": "Zr, with Co at 0.31 Å beneath it as cut"}, "method": {"name": "r²SCAN on a slab", "program": "dft", "known_error": "In our r²SCAN tests on four faces of Fe and Ni, work functions were 0.25 to 1.0 eV too low, and Fe's mean surface energy matched measurement; other magnets' are untested."}, "notes": ["The slab was started in the crystal's magnetic order, and no other was tried at the face.", "The surface stress is rough: in our test on one face of a metal, it went from 0.8 to 1.9 N/m with the mesh and the thickness.", "The moments are sizes, for each element's outermost atoms, however deep those lie. Each is within a sphere whose radius is about 0.4 of its atom's shortest bond, so a change in that bond at the face changes the value by that alone.", "The cut breaks 33.8 Zr–Zr (3.10 to 3.57 Å), 15.0 Zr–Co (2.71 to 2.72 Å) and 3.8 Co–Co (2.80 Å) bonds per nm², for the two new faces together.", "The slab is bare and stoichiometric. A learned potential (PET-OMat) chose its cut and starting positions, from which r²SCAN relaxed it. A reconstruction may have been missed, and no other thickness was tried.", "The remaining notes are on the crystal's structure and ground state.", "r²SCAN puts the magnetic metals Cr, Fe and Co too low in energy beside many of their compounds, so one that has been made can seem unstable, most of all where that element is among its competing phases.", "r²SCAN can give a metal moments that are too large, or that the real one lacks, and can choose the wrong order."], "caution": "The crystal's structure or ground state is in some doubt; see the notes after the results.", "values": {"surface_energy_J_per_m2": 1.86, "work_function_eV": 3.68, "tensile_surface_stress_averaged_over_directions_N_per_m": 1.7, "outer_atoms_move_out_from_slab_middle_A": {"Zr": -0.11}, "moment_within_spheres_of_topmost_atoms_μB": {"Co": 1.15}, "their_moment_within_spheres_in_the_crystal_μB": {"Co": 0.87}}, "structure": {"cell": {"a": 6.317, "c": 5.598}, "sites": [["Zr", "8h", 0.1752, 0.6752, 0], ["Co", "4a", 0, 0, 0.25]], "relaxed_in": "r²SCAN", "starting_structure": "a measured one from the Crystallography Open Database", "slab": {"atoms": 36, "thickness_A": 12.6, "surface_cell": {"a": 5.28, "b": 10.36, "gamma": 77.1}}}, "ground_state": {"method": "r²SCAN", "program": "dft", "energy_above_hull_meV_per_atom": 46, "magnetic_order": "antiferromagnetic"}, "notes_on_the_results": {"notes": ["The remaining notes are on the crystal's structure and ground state.", "Learned potentials relaxed some other structures of this formula and put them higher, and DFT didn't calculate them, so one may still be lower.", "In its magnetic order, a distortion strains the crystal by up to 0.3%, which is averaged out in the structure that is given."]}, "run_times": {"this_property": ["The learned potential PET-OMat, first guess at the structure, which DFT may not use (12 atoms): 8 s on 4 vCPUs (AMD EPYC).", "The learned potential PET-OMat, screening and relaxations of candidate slabs, 3 runs (at most 96 atoms): from 49 s (1 face) to 2.7 min (13 faces) on 16 vCPUs (AMD EPYC), summing to 4.4 min.", "r²SCAN relaxation in a fixed cell, 4 runs (spin-polarised, cell with vacuum): from 3.7 min (24 atoms, 49 k-points, 5 steps) to 13 min (60 atoms, 16 k-points, 8 steps) on 16 vCPUs (Intel Xeon), summing to 28 min.", "r²SCAN single point, 8 runs (spin-polarised): from 82 s (12 atoms, 968 k-points) to 13 min (48 atoms, 66 k-points, cell with vacuum) on 16 vCPUs, summing to 51 min.", "Together these used 22 vCPU-hours.", "These runs were for 4 cuts of its faces together."]}}